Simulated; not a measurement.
{"property": "migration barrier, by several methods", "host": "ZnS", "host_structure": "zinc-blende", "defect": "interstitial Mo", "charge": 3, "unpaired_electrons": 3, "definition": "The highest point of the lowest path that was found on which the guest can travel without end in at least one direction, counted from the defect's lowest form (a form is a relaxed local minimum), at a fixed charge and spin. As for diffusion in equilibrium, the path needn't pass through that form, though a guest that starts there has to get out of it first. The guest may take a host atom's site while that atom stays beside it (within 3.3 Å for the lowest form, unless the path has a lower one, and about 4.7 Å on the way, or 0.3 Å more in the larger cell). It leaves out the energy to form the defect, and any trapping at others. That path is r²SCAN's, for travel in all three dimensions. A rough first look in r²SCAN tried the charges +4, +3, +2, +1 and 0. This one was taken as the lowest of those over part of the gap. It needn't be the stable one at a given Fermi level.", "in_every_method": "The structures are r²SCAN's, in fixed supercells on the host's r²SCAN lattice, and the other methods' values are at those. A method shares the doubts of those that it builds on. There is no zero-point, thermal or spin–orbit term, and the two functionals have no added dispersion term. The number of unpaired electrons is held. A charged cell has a uniform background, and no correction, which would nearly cancel in a barrier.", "check_against_measurements": "Only the two functionals were set against measurements of anything like this defect. The search can miss a lower form or path, which no later method would mend, and a measured barrier can include trapping or be along a harder direction.", "methods": [{"method": "r²SCAN", "program": "dft", "how": "Plane-wave PAW DFT, on the host's r²SCAN lattice, with the supercell fixed and all atoms free. Forms were relaxed from many starts and joined by climbing-image elastic bands, in r²SCAN at 420 eV, in 64 sites with 2×2×2 k-points. The search then went on from its low forms and hops in 216 sites with one mean-value k-point. In all it took 156 relaxations and 90 bands in r²SCAN. r²SCAN's barrier is from single points on the deciding structures, at 520 eV with 2×2×2 k-points. Those runs were made earlier, and aren't among the times below.", "known_error": "It missed 10 loosely measured barriers of interstitials, most in nitrides, by 0.43 eV on average (at worst 1.15 too low).", "barrier_eV": 1.27}, {"method": "HSE06", "program": "dft", "how": "r²SCAN's value, plus the change from r²SCAN to HSE06 in self-consistent single points, in 64 sites at 520 eV with 2×2×2 k-points.", "known_error": "With its own structures it did about as well as r²SCAN on those.", "barrier_eV": 1.4}, {"method": "RPA+ on r²SCAN's orbitals", "program": "dft", "how": "r²SCAN's value, plus the change from r²SCAN to exact exchange with random-phase correlation and a local short-range correction, evaluated once on r²SCAN's orbitals. That is for the whole cell of 64 sites at 500 eV, without the cores' correlation, at the one k-point (½, ½, 0).", "known_error": "It wasn't checked on this sort of defect, and was no nearer than r²SCAN to other guests' measured barriers. Another k-point moved its change by up to 0.24 eV in a test with a small gap, and by 0.03 or less in four others.", "barrier_eV": 1.52, "each_run_with_its_scf": ["22.4 minutes on 32 vCPUs, with 24 GiB", "21.9 minutes on 32 vCPUs, with 24 GiB"]}, {"method": "RPA+ on HSE06's orbitals", "program": "dft", "how": "HSE06's value, plus the change from HSE06 to exact exchange with random-phase correlation and a local short-range correction, evaluated once on HSE06's orbitals. That is for the whole cell of 64 sites at 500 eV, without the cores' correlation, at the one k-point (½, ½, 0).", "known_error": "It wasn't checked on this sort of defect, and was no nearer than r²SCAN to other guests' measured barriers. Other k-points moved its change by up to 0.05 eV in five hops in Si and Ge.", "barrier_eV": 1.5, "each_run_with_its_scf": ["44.1 minutes on 32 vCPUs, with 34 GiB", "77.7 minutes on 32 vCPUs, with 34 GiB"]}, {"method": "CCSD(T) embedded in RPA+", "program": "dft", "how": "The value in RPA+ on HSE06's orbitals, plus the change when coupled cluster with singles, doubles and perturbative triples replaces it for a region around the defect, in the same cell and at the same k-point. It keeps about 8 to 11 virtual natural orbitals for each occupied one, with an MP2 correction for more. The rest of the crystal stays in RPA+.", "known_error": "It wasn't checked on this sort of defect, and was no nearer than r²SCAN to other guests' measured barriers. A larger region or more virtual orbitals moved it by up to 0.03 eV in five simple closed-shell hops.", "why_null": "It wasn't run, since a region of whole shells, with all the nearest neighbours of the atoms that change, would have over about 33 occupied orbitals, the limit that was set for these machines' memory.", "barrier_eV": null}], "structures": {"about": "r²SCAN's places in the smaller cell, in Å, of the atoms near the change, at the minimum and then at the saddle, where like atoms are paired by nearness. The saddle needn't lie beside the minimum, so the arrows needn't show a single hop, and an atom's periodic image may be nearer to the guest than the place that is shown.", "unit_cell_ang": [[5.389, 0.0, 0.0], [0.0, 5.389, 0.0], [0.0, 0.0, 5.389]], "supercell_ang": [[0.0, -10.778, 0.0], [-10.778, 0.0, 0.0], [0.0, 0.0, -10.778]], "atoms": ["Mo 0.00 0.00 0.00 → -0.70 0.73 -0.70", "Zn -1.54 1.57 -1.54 → -1.33 3.84 -1.33", "S -2.81 2.81 -2.81 → -2.70 2.69 -2.70", "S 0.01 2.59 0.01 → 0.12 2.80 0.13", "S -2.59 0.00 0.00 → -2.75 -0.04 0.07", "S 0.00 0.00 -2.58 → 0.07 -0.04 -2.75", "S -2.67 5.39 0.00 → -2.68 5.35 -0.03", "S 0.00 5.39 -2.67 → -0.04 5.35 -2.68", "S 0.00 -2.59 0.00 → 0.01 -2.66 0.01", "S 2.59 0.00 0.00 → 2.70 -0.01 -0.02", "S 0.00 0.00 2.60 → -0.02 -0.01 2.70", "Zn 1.54 -1.57 -1.55 → 1.43 -1.43 -1.37", "Zn -1.56 -1.54 1.57 → -1.37 -1.43 1.44", "Zn 1.58 1.54 1.55 → 1.55 1.20 1.55", "Zn -4.08 4.09 -1.32 → -4.20 4.01 -1.43", "Zn -1.32 4.09 -4.08 → -1.43 4.01 -4.20", "Zn 1.39 4.05 -1.38 → 1.59 4.17 -1.44", "Zn -1.38 4.05 1.39 → -1.44 4.17 1.59", "Zn -1.38 6.73 -1.38 → -1.34 6.85 -1.34"]}, "run_times": ["r²SCAN single point, in the DFT code, 2 runs (65 atoms): 34 to 35 s each on 16 vCPUs (AMD EPYC).", "HSE06 single point, in the DFT code, 2 runs (65 atoms): 326 to 363 s each on 16 vCPUs (AMD EPYC, Intel Xeon).", "RPA+ single point on r²SCAN's orbitals, in the DFT code, 2 runs (65 atoms): 1,318 to 1,345 s each on 32 vCPUs (AMD EPYC).", "RPA+ single point on HSE06's orbitals, in the DFT code, 2 runs (65 atoms): 2,646 to 4,665 s each on 32 vCPUs (Intel Xeon)."]}